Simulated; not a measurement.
{"fragment": "SiCl2", "formula": "SiCl2", "covered_by": "N*, 20 in the cell, or 14.8 a nm²", "face": "Mo₃Si(110)", "about": "Part of a network of reactions for the thermal atomic layer deposition of Mo3Si on itself. The slab was cut from the crystal at rev-vdW-DF2's lattice (a = 4.891 Å), and is 6.7 Å thick, with its lowest 44% of atoms held and Si outermost. In rev-vdW-DF2 it had the lowest surface energy of 15 endings of 5 low-index faces that aren't polar, each in its smallest cell, at chemical potentials midway between those of the film's equilibria with its two neighbouring solids. In rev-vdW-DF2's tests of this slab with Cl, CO and an adatom, a finer k-mesh than the energies' moved an energy of adsorption by up to 0.008 eV (0.5%), a wider cell (where the site was the same) by 0.005 eV (0.3%), and more held layers by 0.05 eV (3.1%), where the percentages are of those energies' mean size.", "method": "Plane-wave PAW DFT in our DFT code. rev-vdW-DF2 made the structures and vibrations, from starts that learned potentials proposed, and r²SCAN+rVV10, optB88-vdW and RPBE are single points on those structures. optB88-vdW is close kin to rev-vdW-DF2, so their agreement shows little. RPBE has no dispersion, so it binds large fragments too weakly, to the slab and to each other. A star marks what is adsorbed. Energies are electronic, with no zero-point energy unless they say so. PET-MAD ran with D3 dispersion. The slab is Mo48Si24, with its lowest 32 atoms held, in a cell of 1.35 nm² by 22.5 Å, with a dipole correction. Its k-mesh is 2×2 shifted for structures and 3×3 shifted for energies, which are extrapolated from a Gaussian smearing of 0.2 eV. Each energy had a search for lower electronic states. rev-vdW-DF2's also tested for a magnet, and the other methods have spin only where it found one. In a bond or a structure the slab's atoms are marked (s) and the layer's (l), and z is from the slab's highest atom under the layer alone. Atoms count as bonded within 1.22 times the sum of their covalent radii plus 0.1 Å, and hollows of different stacking aren't told apart. Wavenumbers are with the slab held still, so by the reduced mass the stretch of a bond to one of its atoms is too low, by up to about half where that atom is much the lighter. The layer is held still too, so the stretch of a heavy atom's bond to one of its light atoms can be several times too low. The layer's copies are spectators, and whatever the equation names is added to them. Every structure has that same count, which stay whole on the slab but are arranged anew, and its energy is taken against the layer alone, as its own search arranged it, which needn't be the lowest way. What is added can squeeze the spectators into the rest of a small cell, which can cost more than on a wide face at this coverage. Only a metal atom that is added, bare or in a complex, may bond to spectators, and not if one of its ligands is their like. Any other bond to one counts as another species, and so as another step. Whether such a layer would form, or last at a process's temperature, isn't tested here.", "the_layer_alone_in_rev-vdW-DF2": {"copies_by_their_bonds": {"N to 2 Mo and 2 Si": 5, "N to 1 Mo and 1 Si": 5, "N to 4 Mo": 3, "N to 2 Mo and 1 Si": 2, "N to 4 Mo and 1 Si": 2, "N to 3 Mo and 1 Si": 2, "N to 1 Mo and 2 Si": 1}, "copies_under_a_slab_atom": 4, "it_rebuilds_the_face": "It moves atoms of the slab by up to about 1.5 Å."}, "known_errors": ["Against 9 binding energies of H, O and small molecules on Ru, Rh and Ir, derived from measurements, the mean absolute error was 0.33 eV (29% of the mean size) in rev-vdW-DF2, 0.49 (43%) in r²SCAN+rVV10, 0.33 (29%) in optB88-vdW and 0.29 (25%) in RPBE. In rev-vdW-DF2, all of them were too strong. RPBE's error is mostly that of NH₃ and two alkanes, which it binds too weakly or not at all. In rev-vdW-DF2, 7 differences between them of over 0.2 eV (0.61 on average) were 25% off, and 100% had the right sign. So rev-vdW-DF2 missed our pass mark (0.2 eV and 25%, with differences under 50% off and 85% right in sign). Trends between faces are barely tested. No measured case had a halogen, a precursor or a large ligand, or was on Mo or a compound.", "That check is of clean faces. Among spectators only two values were checked, water's binding among O on Ru and CO's barrier to burning among O on Rh (with 0.44 of a layer, against the measured 0.5), and the mean absolute error was 0.18 eV (20% of the mean size) in rev-vdW-DF2, 0.33 (37%) in r²SCAN+rVV10, 0.18 (21%) in optB88-vdW and 0.27 (30%) in RPBE. These are too few for a pass.", "A lower arrangement may exist. A fragment that is no step's reactant has seldom had such a start.", "Of 161 random states and tops on covered faces, a search twice as long from another seed found one lower by over 0.1 eV for 29 (18%), by 1.12 eV at most, and only a higher one for 25. It found one for 1 of the 2 that had none.", "In 14 random cases with no spin in the narrower cells, VASP's r²SCAN+rVV10 gave the saddles' heights over their two ends within 0.008 eV of this program's on average (1.0% of their mean size), and 0.04 eV at worst."], "search": "The learned potential PET-MAD relaxed 120 starts, and then 64 changes to the lowest. Some were set aside, as two spectators came within bonding distance (59 starts); it bonded to a spectator (45 starts); it broke up (2 starts); one of the slab's atoms left its site (1 start). Another learned potential relaxed the lowest again. DFT relaxed 4 of the proposed structures. The given state is from one that was taken from the path of a step.", "reaction": "SiCl2(g) → SiCl2*", "its_energy_eV": {"covered": {"r²SCAN+rVV10": -2.95, "optB88-vdW": -2.9, "RPBE": -1.48, "signs": "agree"}, "clean": {"rev-vdW-DF2": -2.38, "r²SCAN+rVV10": -2.67, "optB88-vdW": -2.33, "RPBE": -1.65}}, "rise_from_the_clean_face_eV": {"r²SCAN+rVV10": -0.27, "optB88-vdW": -0.57, "RPBE": 0.17, "signs": "differ, but only by RPBE's"}, "in_rev-vdW-DF2": {"bonded": "Cl to 1 Mo; Si to 1 Mo and 1 Si", "bonded_on_the_clean_face": "Cl to 1 Mo; Si to 2 Mo and 1 Si", "bonds_to_the_slab_Å": {"Cl1–Mo(s)": [2.77], "Si2–Si(s)": [2.39], "Si2–Mo(s)": [2.5]}, "own_bonds_Å": {"Cl1–Si2": 2.13, "Si2–Cl3": 2.08}, "bader_charge_e": -0.08, "bader_charges_e": {"Cl1": -0.69, "Si2": 1.33, "Cl3": -0.72}, "work_function_eV": {"the_layer_alone": 5.44, "with_it": 5.34}, "wavenumbers_cm-1": "65 72 100 136 147 232 248 463 523", "to_the_nearest_spectators_Å": ["Si2–N(l) 2.88", "Cl1–N(l) 3.04", "Cl1–N(l) 3.09"], "structure_Å": "Cl1 0.00 0.00 1.28; Si2 2.02 0.36 0.71; Cl3 3.06 0.41 2.50; Mo(s) -0.68 -1.07 -1.18; Mo(s) 2.88 -0.16 -1.58; Si(s) 1.97 2.52 -0.31; N(l) 4.63 0.51 -0.49; N(l) -0.96 -2.75 0.40; N(l) -0.56 0.83 -1.65"}, "doubts": ["Some of these results are doubtful; see the notes after them."], "notes_on_the_results": {"doubts": ["SiCl2*, with the layer, moves an atom of the slab by about 1.82 Å, so it doesn't simply lie on the face as that was cut."]}, "run_times": ["a search for a fragment's layers with the learned potential PET-MAD (100 atoms): 3,204 s on 16 vCPUs (AMD EPYC).", "anneals by molecular dynamics, and relaxations with a learned potential, and not DFT (92 atoms): 135 s on one shared H100.", "relaxations with a learned potential, and not DFT, 2 runs (92 to 95 atoms): 2 s each on one shared H100.", "rev-vdW-DF2 relaxation of a slab in our DFT code, 9 runs (92 to 95 atoms): 69 to 157 s each on 16 vCPUs (AMD EPYC, Intel Xeon).", "rev-vdW-DF2 single point on a slab in our DFT code, with a search for lower electronic states, 3 runs (92 to 95 atoms): 28 to 1,095 s each on 16 vCPUs (AMD EPYC, Intel Xeon).", "a search for a fragment's poses with the learned potential PET-MAD (75 atoms): 285 s on 16 vCPUs (AMD EPYC).", "a search for a fragment's poses among spectators with the learned potential PET-MAD (95 atoms): 985 s on 16 vCPUs (AMD EPYC).", "r²SCAN+rVV10 single point on a slab in our DFT code, with a search for lower electronic states, 2 runs (92 to 95 atoms): 301 to 330 s each on 16 vCPUs (AMD EPYC, Intel Xeon).", "optB88-vdW single point on a slab in our DFT code, with a search for lower electronic states, 2 runs (92 to 95 atoms): 59 to 67 s each on 16 vCPUs (AMD EPYC).", "RPBE single point on a slab in our DFT code, with a search for lower electronic states, 2 runs (92 to 95 atoms): 71 to 74 s each on 16 vCPUs (AMD EPYC).", "rev-vdW-DF2 force constants of an adsorbate by finite differences in our DFT code (95 atoms): 345 s on 16 vCPUs (AMD EPYC)."]}